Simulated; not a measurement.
{"formula": "Ba4(HF2)(PF6)3F4", "space_group": "P-1", "property": "refractive index and optical absorption", "method": {"name": "r²SCAN by independent particles, moved to HSE06's gap, without excitons, local fields, phonons or spin–orbit coupling", "program": "dft", "known_error": "In our tests on 54 crystals with direct gaps over 1.2 eV, it missed the refractive index measured below the gap by 3% on average, while Abbe numbers were about a quarter too high, and absorption near the edge was often only half the measured."}, "notes": ["The onsets rest on HSE06's gap, which is too narrow in such halides, and leave out excitons, which lower a real edge and so take back part of that error. In our tests on five, that gap lay from 1.5 eV under the measured edge of absorption to 0.3 above it.", "The remaining notes are on the crystal's structure and ground state.", "The gap of a halide in r²SCAN is typically 25 to 35% too narrow, by our tests."], "values": {"refractive_index_at_long_wavelengths": 1.45, "electronic_permittivity": 2.1, "refractive_index_at_589_nm": 1.45, "refractive_index_at_589_nm_by_polarisation": {"at 37° from c": 1.44, "at 46° from a": 1.46, "at 36° from b": 1.47}, "birefringence_at_long_wavelengths": 0.03, "birefringence_at_589_nm": 0.031, "abbe_number": 110, "onset_of_direct_absorption_at_1_per_μm_eV": 8.99, "onset_above_band_gap_eV": 0.45, "onset_of_direct_absorption_at_10_per_μm_eV": 10.7, "direct_absorption_at_589_nm_per_μm": 0, "efficiency_of_an_ideal_solar_cell_0.5_μm_thick_by_direct_absorption_percent": 0.0}, "structure": {"cell": {"a": 4.713, "b": 9.039, "c": 11.57, "alpha": 67.67, "beta": 85.57, "gamma": 78.45}, "sites": [["Ba", "2i", 0.25, 0.1978, 0.2048], ["Ba", "2i", 0.4036, 0.4376, 0.7473], ["P", "1a", 0, 0, 0], ["P", "2i", 0.1606, 0.2193, 0.561], ["H", "1e", 0.5, 0.5, 0], ["F", "2i", 0.0176, 0.7202, 0.3336], ["F", "2i", 0.0414, 0.0515, 0.6186], ["F", "2i", 0.1116, 0.6973, 0.5313], ["F", "2i", 0.1211, 0.1685, 0.9561], ["F", "2i", 0.1368, 0.4776, 0.2216], ["F", "2i", 0.1985, 0.949, 0.8962], ["F", "2i", 0.261, 0.9124, 0.1007], ["F", "2i", 0.2887, 0.7145, 0.7677], ["F", "2i", 0.2865, 0.388, 0.5072], ["F", "2i", 0.343, 0.1616, 0.4578], ["F", "2i", 0.4093, 0.3999, 0.9863], ["F", "2i", 0.4352, 0.1379, 0.6569]], "relaxed_in": "r²SCAN", "starting_structure": "a calculated one from the Materials Project"}, "ground_state": {"method": "r²SCAN", "program": "dft", "energy_above_hull_meV_per_atom": 8, "magnetic_order": "none"}, "notes_on_the_results": {"notes": ["Every transition is moved up by 1.29 eV, which makes the least direct gap 8.54 eV, as in HSE06. That is also its band gap.", "The transition across r²SCAN's least direct gap, at Γ, is weak: its Kane energy 2|p|²/m is 0.30 eV, as a mean over polarisations. That is summed over the 2 transitions within about 0.03 eV of the lowest. The first transition at that point whose mean Kane energy is 1 eV or more lies 2.31 eV higher.", "Direct absorption that is under 1 per μm, but can still matter in a thick piece, begins at the least direct gap of 8.54 eV.", "Some polarisation reaches 1 per μm at 8.94 eV, and at 9.58 eV all of them do, a spread of 0.64 eV. The first polarisation lies at 18° from b and the last at 8° from a, 69° apart.", "Up to 16 eV, the mean ε₂, smoothed, has peaks of 2.3 at 12.5 eV and 1.3 at 15.0 eV."]}, "run_times": {"this_property": ["HSE06 single point with band energies (32 atoms, 16 k-points, bands at 4 k-points): 37 s on 16 vCPUs (AMD EPYC).", "r²SCAN single point with independent-particle optics, 2 runs (32 atoms, 48 k-points): 31 s (1 k-point for the optics, 92 empty bands) and 11 min (129 empty bands) on 16 vCPUs (AMD EPYC).", "Together these used 3.2 vCPU-hours."]}}